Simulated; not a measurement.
{"formula": "ZrTiAg4", "space_group": "P4/mmm", "property": "a calculation that gave no result", "of": {"calculation": "magnetocrystalline anisotropy", "settings": {"functional": "r2SCAN", "self-consistent": false}}, "method": {"name": "magnetocrystalline anisotropy, for the crystal as relaxed in r²SCAN", "program": "dft"}, "notes": ["The remaining notes are on the crystal's structure and ground state.", "r²SCAN can give a metal moments that are too large, or that the real one lacks, and can choose the wrong order."], "structure": {"cell": {"a": 3.468, "c": 8.969}, "sites": [["Zr", "1a", 0, 0, 0], ["Ti", "1d", 0.5, 0.5, 0.5], ["Ag", "2g", 0, 0, 0.3386], ["Ag", "2h", 0.5, 0.5, 0.1799]], "relaxed_in": "r²SCAN", "starting_structure": "a calculated one from the Open Quantum Materials Database"}, "ground_state": {"method": "r²SCAN", "program": "dft", "energy_above_hull_meV_per_atom": 69, "magnetic_order": "ferrimagnetic"}, "notes_on_the_results": {"notes": ["The anisotropy is not settled, since the spins' response to spin–orbit coupling could not be solved."]}, "run_times": {"this_calculation": ["r²SCAN single point with force-theorem magnetic anisotropy, stopped by an error (6 atoms, 432 k-points, spin-polarised): 22 s on 16 vCPUs (AMD EPYC)."]}}